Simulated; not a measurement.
{"formula": "V4NiPt5", "space_group": "P4/mmm", "property": "orbital make-up of the electronic states", "method": {"name": "r²SCAN, with Löwdin's projections of the states", "program": "our DFT code", "known_error": "In our tests on 61 crystals, our DFT code and VASP agreed within 0.05 eV on a centre and 1 point on a share nine times in ten, but another choice of orbitals often changes a share by 10 to 60% of itself, and typically moves a centre by 0.1 eV, or by 0.3 for an early metal's d and 0.7 for a metal's p."}, "notes": ["Our DFT code projects the states on free atoms' orbitals, made orthogonal by Löwdin's method, and our own script averages over energy, so counts and shares are approximate.", "A shell's centre is the mean energy of the middle 80% of its filled states, over all its element's atoms, and its marks are the means around their 10% and 90% points. Its count includes its share of the bonds, so a formally empty shell has one too.", "Energies are from the Fermi level, and states are counted down to −12 eV, or −17 for V 3d. A shell may have gaps between its marks, so its centre is a mean and needn't be a level. Weight in a distant band can pull a mark far out, and the centre too.", "Densities of states are of both spins, and are converged to about 5%, except beside narrow peaks and in dips. Those at the Fermi level are averaged over about 0.1 eV, so beside a steep edge they take in its tail.", "The rest of the states lies in shells that aren't named, such as most elements' outer s, or in no orbital, as between the atoms. Most metals' empty p shells aren't projected on, so their neighbours' counts and shares take in part of that weight.", "These states are calculated without spin–orbit coupling, which would split Pt 5d.", "The remaining notes are on the crystal's structure and ground state.", "r²SCAN can give a metal moments that are too large, or that the real one lacks, and can choose the wrong order."], "structure": {"cell": {"a": 2.704, "c": 19.044}, "sites": [["V", "2g", 0, 0, 0.195], ["V", "2g", 0, 0, 0.3982], ["Ni", "1a", 0, 0, 0], ["Pt", "1d", 0.5, 0.5, 0.5], ["Pt", "2h", 0.5, 0.5, 0.0969], ["Pt", "2h", 0.5, 0.5, 0.2966]], "relaxed_in": "r²SCAN", "starting_structure": "a calculated one from the Alexandria database"}, "values": {"filled_shells": {"V 3d": {"electrons_per_atom": 3.9, "centre_eV": -1.95, "lower_mark_eV": -5.4, "upper_mark_eV": -0.4}, "Ni 3d": {"electrons_per_atom": 8.8, "centre_eV": -1.61, "lower_mark_eV": -3.9, "upper_mark_eV": -0.4}, "Pt 5d": {"electrons_per_atom": 8.9, "centre_eV": -4.29, "lower_mark_eV": -6.2, "upper_mark_eV": -1.9}}, "states_at_the_fermi_level_per_eV_per_atom": 0.76, "mean_states_per_eV_per_atom_in_ranges_from_the_fermi_level": {"−1.5 to 0 eV": 1.19, "−0.3 to 0 eV": 0.89, "0 to 0.3 eV": 0.89, "0 to 1.5 eV": 0.89}, "shares_at_the_fermi_level_percent": {"V 3d": 54, "Pt 5d": 19, "Ni 3d": 18, "the rest": 9}, "states_at_the_fermi_level_per_eV_per_atom_of_its_element": {"V 3d": 1.03, "Ni 3d": 1.36, "Pt 5d": 0.28}}, "ground_state": {"method": "r²SCAN", "program": "our DFT code", "energy_above_hull_meV_per_atom": 65, "magnetic_order": "ferrimagnetic"}, "notes_on_the_results": {"notes": ["Within 1.5 eV of the Fermi level the density of states, per eV and atom and averaged over about 0.1 eV, is highest (1.47) at −0.80 eV. Within 1.5 eV of the Fermi level it is lowest (0.51) at +0.85 eV."]}, "run_times": {"this_property": ["Our DFT code, r²SCAN single point with density of states (20 atoms, 9×9×9 k-mesh, 17×17×17 k-mesh for the density of states, spin-polarised): 7.1 min on 16 vCPUs (AMD EPYC)."]}}